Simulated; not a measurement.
{"formula": "BaNiIrAs2", "space_group": "I-4m2", "property": "magnetic ground state among collinear orders", "method": {"name": "r²SCAN", "program": "dft", "known_error": "On metals of V to Ni other than oxides and halides in our tests, it told rightly whether a magnet has a net moment or is an antiferromagnet in 82 of 96, made strong magnets' net moments 14% too large on average, and gave moments to 13 of 22 that have no magnetic order. Its competing phases and elements may have used any of our builds. Put on one zero, their energies agreed within 0.13 meV per atom in nine of ten, but about one magnetic run in fifty ended in another state."}, "notes": ["The moments are spins alone, and a site's is that within a sphere whose radius is about 0.4 of its atom's shortest bond.", "The values with spin–orbit coupling rest on a further run, with no atom moved and the spins started along c. All the others leave it out.", "Plain r²SCAN's moments in the antiferromagnetic metals that we tested were about right where the measured ones are large, but 1 to 2 μB too high where those are about 2 μB or less. Plain r²SCAN also gives moments, small or large, to many metals that have no magnetic order."], "caution": "Some of these results are doubtful; see the notes after them.", "values": {"magnetic_order": "antiferromagnetic", "kind_of_order_is_decided_in_this_method": false, "net_moment_μB_per_formula_unit": 0.0, "site_moments_μB": {"Ni": [0.54, -0.54], "Ir": [0.22, -0.22]}, "with_spin_orbit": {"sizes_of_spin_moments_μB": {"Ni": 0.53, "Ir": 0.22}}, "without_it_on_the_same_k_points": {"sizes_of_spin_moments_μB": {"Ni": 0.56, "Ir": 0.24}}, "list_of_orders": [{"order": "spins opposed in none of the Ni–Ni pairs at 4.01 Å and half of the Ir–Ni pairs at 6.48 Å", "energy_meV_per_magnetic_atom": -1.0}, {"order": "the ground state's order (spins opposed in none of the Ni–Ni pairs at 4.01 Å and all of the Ir–Ni pairs at 6.48 Å)", "energy_meV_per_magnetic_atom": -0.1}, {"order": "parallel spins", "energy_meV_per_magnetic_atom": 0}]}, "structure": {"cell": {"a": 4.009, "c": 12.96}, "sites": [["Ba", "2a", 0, 0, 0], ["Ni", "2c", 0, 0.5, 0.25], ["Ir", "2d", 0, 0.5, 0.75], ["As", "4e", 0, 0, 0.3543]], "relaxed_in": "r²SCAN", "starting_structure": "a calculated one from the Alexandria database"}, "ground_state": {"method": "r²SCAN", "program": "dft", "energy_above_hull_meV_per_atom": 43}, "notes_on_the_results": {"notes": ["By their coarse meshes of k-points, the list's energies can be several meV off.", "The magnetic order is undecided, since the lowest states are too close to rank with confidence. One of them has a net moment of 0.8 μB per formula unit, and the values are for another. Spins are parallel out to 5.67 Å, and opposed in all of the Ni–Ni pairs at 7.07 Å and in none at 8.02 Å. The spins form alternating (001) layers, 6.5 Å apart.", "This is the lowest state found from 12 collinear starts. The list's distances and energies, per Ni, are from rougher runs with fewer k-points, on the structure relaxed from parallel spins. With the full k-points, and relaxed only where that promised a gain, this state lies 1.4 meV per Ni below parallel spins. Relaxing this order promised next to no gain, so its structure is the one to which the parallel start relaxed. The order that is lowest in the list ends 1.6 meV per Ni above this one. The list leaves out further states, from +13.2 up."]}}